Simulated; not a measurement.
{"material": "Ir(111) on TeO₂(101) (paratellurite structure)", "family": "metal films on ceramics with which they would react", "design": {"metal": "Ir(111)", "substrate": "TeO2(101)"}, "interface": "Ir(111) on TeO₂(101) (paratellurite structure)", "metal_structure": "fcc", "model": "A clean film on a clean face, at 0 K. It is strained to a common cell with at least six of its atoms to a layer, and never to a smaller one or a multiple of that, even where the two lattices match, so it usually meets the face at many different sites. The work of adhesion is the work to part them, or twice the metal's surface energy if that is less. The contact angle follows from it by the Young–Dupré equation.", "method": "r²SCAN+rVV10 with PAW at 450 eV, in the DFT code. The learned potential PET-MAD searched for the face's reconstruction and the film's placing, and DFT relaxed the lowest that it found, with the ceramic's lower half held and the film's outer layers rigid. There is no dipole correction. Each material's crystal and surface energy, and an insulator's band edges, were calculated once beforehand, and aren't among this design's timed runs.", "check_against_measurements": {"summary": "This method failed its check. On 45 pairs that would react, changes in the work of adhesion were 1.3 J/m² from those of liquid drops, mostly read at second hand, where 0.45 was allowed and predicting none gives 0.94. Under half of the large changes had the right sign. The drops' works were divided by 0.78, for temperature. A real drop lies on the products of its reaction, while this film lies on the unreacted crystal. The angle was not scored, and the height and any barrier are unchecked.", "properties": {}}, "work_of_adhesion_J_per_m2": 1.03, "work_to_part_J_per_m2": 1.03, "work_to_part_before_sides_relax_J_per_m2": 1.83, "work_to_part_by_PET_MAD_J_per_m2": 0.62, "given_back_as_sides_relax_J_per_m2": {"film": 0.06, "ceramic": 0.74}, "contact_angle_degrees": 130, "metal_surface_energy_J_per_m2": 2.91, "ceramic_surface_energy_mean_of_both_faces_J_per_m2": 0.53, "first_layer_above_highest_ceramic_atom_angstrom": 2.03, "first_layer_to_nearest_ceramic_atom": {"Ir–Te": {"least_angstrom": 2.53, "mean_angstrom": 3.2, "film_atoms": 14, "film_atoms_near_the_least": 4, "near_means_within_angstrom": 0.35}, "Ir–O": {"least_angstrom": 2.08, "mean_angstrom": 2.86, "film_atoms": 14, "film_atoms_near_the_least": 4, "near_means_within_angstrom": 0.35}}, "in_the_top_angstrom_of_a_cell_of_the_bare_face": "3 O and 2 Te", "area_angstrom2": 86.3, "film_principal_strains": [0.0195, -0.0508], "angle_as_laid_between_film_shortest_in_plane_bond_and_face_shortest_repeat_degrees": 28.3, "k_mesh": [5, 2, 1], "electron_barrier_with_HSE06_edges_eV": 2.14, "ceramic_HSE06_gap_on_its_mesh_eV": 4.25, "barrier_range_over_the_middle_atoms_eV": 0.54, "barrier_definition": "The bulk's HSE06 conduction edge, lined up on the electrostatic potential at the slab's middle atoms, less the slab's r²SCAN+rVV10 Fermi level. The range is the span of those atoms' line-ups. That span is between single sites of a thin, relaxed slab, and isn't the mean's error. In 173 test designs the innermost atoms alone moved the mean by at most about 0.25 eV.", "bulk_HSE06_and_r2SCAN_edges_seconds_on_16_CPUs": 32, "crystals": ["TeO₂ is indexed in P41212, with a = 4.788 Å, c = 7.630 Å, as DFT relaxed it. It started from the Crystallography Open Database's entry 1530871, which PET-MAD relaxed first."], "structure_relaxed_by_PET_MAD": {"cell_angstrom": [[0.0, 4.788, 0.0], [-18.015, 0.0, 0.0], [0.0, 0.0, 30.87]], "elements": ["Te", "Te", "O", "O", "O", "O", "O", "O", "Te", "Te", "O", "O", "O", "O", "Te", "Te", "O", "O", "O", "O", "O", "O", "Te", "Te", "Te", "Te", "O", "O", "O", "O", "O", "O", "Te", "Te", "O", "O", "O", "O", "Te", "Te", "O", "O", "O", "O", "O", "O", "Te", "Te", "Te", "Te", "O", "O", "O", "O", "O", "O", "Te", "Te", "O", "O", "O", "O", "Te", "Te", "O", "O", "O", "O", "O", "O", "Te", "Te", "Ir", "Ir", "Ir", "Ir", "Ir", "Ir", "Ir", "Ir", "Ir", "Ir", "Ir", "Ir", "Ir", "Ir", "Ir", "Ir", "Ir", "Ir", "Ir", "Ir", "Ir", "Ir", "Ir", "Ir", "Ir", "Ir", "Ir", "Ir", "Ir", "Ir", "Ir", "Ir", "Ir", "Ir", "Ir", "Ir", "Ir", "Ir", "Ir", "Ir", "Ir", "Ir", "Ir", "Ir", "Ir", "Ir", "Ir", "Ir", "Ir", "Ir", "Ir", "Ir", "Ir", "Ir", "Ir", "Ir"], "positions_angstrom": [[-6.805, 0.039, 5.586], [-15.812, 0.039, 5.586], [-17.869, 4.063, 5.708], [-8.862, 4.063, 5.708], [-5.053, 0.873, 5.5], [-14.06, 0.873, 5.5], [-2.329, 0.701, 5.995], [-11.336, 0.701, 5.995], [-3.59, 2.063, 6.303], [-12.598, 2.063, 6.303], [-7.541, 1.398, 6.652], [-16.549, 1.398, 6.652], [-6.134, 3.712, 7.036], [-15.142, 3.712, 7.036], [-0.887, 4.584, 7.188], [-9.895, 4.584, 7.188], [-2.133, 3.184, 7.422], [-11.14, 3.184, 7.422], [-8.699, 3.139, 8.345], [-17.707, 3.139, 8.345], [-4.24, 1.671, 8.042], [-13.248, 1.671, 8.042], [-6.954, 2.504, 8.329], [-15.962, 2.504, 8.329], [-3.885, 0.102, 9.475], [-12.892, 0.102, 9.475], [-6.538, 4.107, 9.624], [-15.546, 4.107, 9.624], [-2.103, 0.656, 9.65], [-11.11, 0.656, 9.65], [-8.51, 1.106, 10.205], [-17.518, 1.106, 10.205], [-0.969, 2.279, 10.493], [-9.977, 2.279, 10.493], [-4.771, 1.241, 10.691], [-13.779, 1.241, 10.691], [-3.415, 3.681, 11.172], [-12.47, 3.701, 11.228], [-7.194, 4.674, 11.326], [-16.22, 4.651, 11.334], [-8.66, 3.482, 11.597], [-17.678, 3.508, 11.633], [-6.086, 3.052, 12.139], [-15.112, 3.077, 12.261], [-1.561, 1.7, 12.19], [-10.638, 1.718, 12.193], [-4.286, 2.489, 12.355], [-13.329, 2.473, 12.383], [-1.346, 0.154, 13.715], [-10.286, 0.048, 13.484], [-4.072, 3.985, 13.864], [-12.895, 3.79, 14.067], [-8.491, 0.669, 13.48], [-17.591, 0.883, 14.044], [-5.974, 1.111, 14.214], [-14.801, 0.918, 14.445], [-7.492, 2.328, 14.413], [-16.235, 1.965, 15.092], [-2.479, 1.374, 14.618], [-11.042, 1.125, 14.86], [-1.1, 3.877, 15.438], [-9.559, 3.512, 14.966], [-4.902, 4.704, 15.422], [-13.344, 4.596, 15.728], [-6.347, 3.506, 15.706], [-14.616, 3.309, 16.402], [-3.795, 3.085, 16.523], [-11.924, 3.346, 16.632], [-8.204, 1.54, 16.027], [-16.456, 0.958, 16.656], [-1.919, 2.414, 16.495], [-10.091, 2.305, 16.441], [-1.617, 3.435, 18.812], [-0.362, 0.982, 18.828], [-4.205, 3.349, 18.594], [-2.93, 0.964, 18.745], [-6.771, 3.399, 18.766], [-5.492, 0.988, 18.76], [-9.33, 3.419, 18.691], [-8.048, 0.988, 18.77], [-11.957, 3.418, 18.713], [-10.645, 0.971, 18.699], [-14.549, 3.359, 18.562], [-13.235, 0.996, 18.741], [-17.086, 3.411, 18.823], [-15.816, 1.006, 18.648], [-1.644, 0.2, 21.008], [-0.349, 2.581, 21.002], [-4.22, 0.164, 20.961], [-2.927, 2.576, 20.976], [-6.787, 0.19, 20.971], [-5.485, 2.592, 20.936], [-9.362, 0.198, 20.962], [-8.072, 2.584, 20.967], [-11.938, 0.181, 20.944], [-10.652, 2.585, 20.944], [-14.521, 0.195, 20.894], [-13.224, 2.608, 20.922], [-17.072, 0.19, 20.994], [-15.775, 2.574, 20.939], [-1.638, 1.751, 23.156], [-0.351, -0.643, 23.156], [-4.212, 1.751, 23.156], [-2.925, -0.643, 23.156], [-6.785, 1.751, 23.156], [-5.498, -0.643, 23.156], [-9.359, 1.751, 23.156], [-8.072, -0.643, 23.156], [-11.932, 1.751, 23.156], [-10.646, -0.643, 23.156], [-14.506, 1.751, 23.156], [-13.219, -0.643, 23.156], [-17.08, 1.751, 23.156], [-15.793, -0.643, 23.156], [-1.638, 3.347, 25.37], [-0.351, 0.953, 25.37], [-4.212, 3.347, 25.37], [-2.925, 0.953, 25.37], [-6.785, 3.347, 25.37], [-5.498, 0.953, 25.37], [-9.359, 3.347, 25.37], [-8.072, 0.953, 25.37], [-11.932, 3.347, 25.37], [-10.646, 0.953, 25.37], [-14.506, 3.347, 25.37], [-13.219, 0.953, 25.37], [-17.08, 3.347, 25.37], [-15.793, 0.953, 25.37]]}, "structure_relaxed_by_DFT": {"cell_angstrom": [[0.0, 4.788, 0.0], [-18.015, 0.0, 0.0], [0.0, 0.0, 30.87]], "elements": ["Te", "Te", "O", "O", "O", "O", "O", "O", "Te", "Te", "O", "O", "O", "O", "Te", "Te", "O", "O", "O", "O", "O", "O", "Te", "Te", "Te", "Te", "O", "O", "O", "O", "O", "O", "Te", "Te", "O", "O", "O", "O", "Te", "Te", "O", "O", "O", "O", "O", "O", "Te", "Te", "Te", "Te", "O", "O", "O", "O", "O", "O", "Te", "Te", "O", "O", "O", "O", "Te", "Te", "O", "O", "O", "O", "O", "O", "Te", "Te", "Ir", "Ir", "Ir", "Ir", "Ir", "Ir", "Ir", "Ir", "Ir", "Ir", "Ir", "Ir", "Ir", "Ir", "Ir", "Ir", "Ir", "Ir", "Ir", "Ir", "Ir", "Ir", "Ir", "Ir", "Ir", "Ir", "Ir", "Ir", "Ir", "Ir", "Ir", "Ir", "Ir", "Ir", "Ir", "Ir", "Ir", "Ir", "Ir", "Ir", "Ir", "Ir", "Ir", "Ir", "Ir", "Ir", "Ir", "Ir", "Ir", "Ir", "Ir", "Ir", "Ir", "Ir", "Ir", "Ir"], "positions_angstrom": [[-6.805, 0.039, 5.586], [-15.812, 0.039, 5.586], [-17.869, 4.063, 5.708], [-8.862, 4.063, 5.708], [-5.053, 0.873, 5.5], [-14.06, 0.873, 5.5], [-2.329, 0.701, 5.995], [-11.336, 0.701, 5.995], [-3.59, 2.063, 6.303], [-12.598, 2.063, 6.303], [-7.541, 1.398, 6.652], [-16.549, 1.398, 6.652], [-6.134, 3.712, 7.036], [-15.142, 3.712, 7.036], [-0.887, 4.584, 7.188], [-9.895, 4.584, 7.188], [-2.133, 3.184, 7.422], [-11.14, 3.184, 7.422], [-8.699, 3.139, 8.345], [-17.707, 3.139, 8.345], [-4.24, 1.671, 8.042], [-13.248, 1.671, 8.042], [-6.954, 2.504, 8.329], [-15.962, 2.504, 8.329], [-3.885, 0.102, 9.475], [-12.892, 0.102, 9.475], [-6.538, 4.107, 9.624], [-15.546, 4.107, 9.624], [-2.103, 0.656, 9.65], [-11.11, 0.656, 9.65], [-8.51, 1.106, 10.205], [-17.518, 1.106, 10.205], [-0.969, 2.279, 10.493], [-9.977, 2.279, 10.493], [-4.771, 1.241, 10.691], [-13.779, 1.241, 10.691], [-3.442, 3.681, 11.179], [-12.476, 3.687, 11.215], [-7.201, 4.66, 11.317], [-16.218, 4.647, 11.326], [-8.678, 3.496, 11.586], [-17.676, 3.511, 11.624], [-6.118, 3.023, 12.126], [-15.11, 3.072, 12.247], [-1.548, 1.72, 12.195], [-10.627, 1.72, 12.19], [-4.316, 2.486, 12.342], [-13.334, 2.469, 12.367], [-1.376, 0.118, 13.645], [-10.277, 0.063, 13.466], [-4.146, 3.966, 13.843], [-12.912, 3.828, 14.01], [-8.486, 0.658, 13.468], [-17.606, 0.801, 14.024], [-5.988, 1.097, 14.248], [-14.836, 0.898, 14.417], [-7.472, 2.297, 14.412], [-16.281, 1.918, 15.029], [-2.502, 1.283, 14.614], [-11.005, 1.145, 14.858], [-1.112, 3.732, 15.268], [-9.589, 3.51, 14.933], [-4.903, 4.649, 15.445], [-13.356, 4.578, 15.684], [-6.382, 3.488, 15.728], [-14.62, 3.311, 16.364], [-3.8, 3.088, 16.437], [-11.926, 3.318, 16.524], [-8.251, 1.522, 15.998], [-16.469, 0.931, 16.599], [-1.922, 2.36, 16.422], [-10.106, 2.321, 16.368], [-1.614, 3.441, 18.688], [-0.365, 0.996, 18.706], [-4.2, 3.381, 18.541], [-2.918, 0.994, 18.644], [-6.768, 3.396, 18.632], [-5.486, 1.005, 18.65], [-9.334, 3.436, 18.602], [-8.042, 0.997, 18.635], [-11.96, 3.435, 18.609], [-10.644, 0.996, 18.6], [-14.543, 3.379, 18.528], [-13.229, 1.01, 18.643], [-17.093, 3.426, 18.714], [-15.826, 1.026, 18.58], [-1.636, 0.2, 20.886], [-0.338, 2.564, 20.88], [-4.206, 0.163, 20.833], [-2.915, 2.571, 20.866], [-6.78, 0.187, 20.838], [-5.483, 2.588, 20.807], [-9.353, 0.188, 20.832], [-8.066, 2.572, 20.83], [-11.928, 0.184, 20.813], [-10.639, 2.584, 20.842], [-14.507, 0.189, 20.789], [-13.211, 2.587, 20.796], [-17.07, 0.186, 20.875], [-15.779, 2.584, 20.82], [-1.63, 1.746, 23.044], [-0.344, -0.648, 23.044], [-4.204, 1.746, 23.044], [-2.917, -0.648, 23.044], [-6.778, 1.746, 23.044], [-5.491, -0.648, 23.044], [-9.351, 1.746, 23.044], [-8.065, -0.648, 23.044], [-11.925, 1.746, 23.044], [-10.638, -0.648, 23.044], [-14.499, 1.746, 23.044], [-13.212, -0.648, 23.044], [-17.072, 1.746, 23.044], [-15.785, -0.648, 23.044], [-1.63, 3.342, 25.258], [-0.344, 0.948, 25.258], [-4.204, 3.342, 25.258], [-2.917, 0.948, 25.258], [-6.778, 3.342, 25.258], [-5.491, 0.948, 25.258], [-9.351, 3.342, 25.258], [-8.065, 0.948, 25.258], [-11.925, 3.342, 25.258], [-10.638, 0.948, 25.258], [-14.499, 3.342, 25.258], [-13.212, 0.948, 25.258], [-17.072, 3.342, 25.258], [-15.785, 0.948, 25.258]]}, "notes_on_the_results": {"warnings": ["The ceramic's top, from which the height is taken, is at its highest O, and 0.28 Å above the bare face's. Of the atoms in its outer 1 Å, 4 of 6 O have risen by 0.12 to 0.53 Å, 3 of 4 Te have risen by 0.15 to 0.20 Å and 2 of 6 O have sunk by 0.10 Å. The rest have kept their heights within 0.1 Å.", "By PET-MAD's energies of known phases, these two would react, by 0.07 eV an atom. This is their contact before any new phase has grown."]}, "run_times": ["search of a film's placings with PET-MAD (128 atoms): 130 s on 16 vCPUs (AMD EPYC).", "r²SCAN+rVV10 relaxation of a slab, 5 runs (56 to 128 atoms): 63 to 1,005 s each on 16 vCPUs (Intel Xeon).", "r²SCAN+rVV10 levels of a slab (128 atoms): 136 s on 16 vCPUs (Intel Xeon)."]}